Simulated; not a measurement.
{"formula": "Sc6Ni2Si", "space_group": "Immm", "property": "electric field gradients and quadrupole couplings", "method": {"name": "r²SCAN", "program": "our DFT code", "known_error": "In our tests on 74 crystals, 83 quadrupole couplings of various elements lay typically 10% from the measured ones, and within 25% four times in five, though small ones can be far off."}, "notes": ["The gradients are for atoms at rest. Vzz is the tensor's principal value of largest size. A coupling is the size of eQVzz/h, for the isotope's tabulated quadrupole moment Q (Stone, IAEA, INDC(NDS)-0833, 2021). A site's number counts its element's sites in the structure's order."], "caution": "Some of these results are doubtful; see the notes after them.", "values": {"sites": {"Sc1": {"Vzz_1e21_V_per_m2": -1.87, "asymmetry": 0.83, "Vzz_axis": "at 73° to its shortest bond (to Ni)", "isotope": "45Sc", "quadrupole_coupling_size_MHz": 9.97, "highest_NQR_line_MHz": 1.98}, "Sc2": {"Vzz_1e21_V_per_m2": 0.47, "asymmetry": 0.42, "Vzz_axis": "towards a neighbouring Ni", "isotope": "45Sc", "quadrupole_coupling_size_MHz": 2.52, "highest_NQR_line_MHz": 0.53}, "Sc3": {"Vzz_1e21_V_per_m2": -4.6, "asymmetry": 0.6, "Vzz_axis": "towards a neighbouring Ni", "isotope": "45Sc", "quadrupole_coupling_size_MHz": 24.5, "highest_NQR_line_MHz": 5.04}, "Ni1": {"Vzz_1e21_V_per_m2": 8.15, "asymmetry": 0.98, "isotope": "61Ni", "quadrupole_coupling_size_MHz": 31.9, "highest_NQR_line_MHz": 18.4}, "Ni2": {"Vzz_1e21_V_per_m2": -6.09, "asymmetry": 0.69, "isotope": "61Ni", "quadrupole_coupling_size_MHz": 23.9, "highest_NQR_line_MHz": 12.9}, "Si1": {"Vzz_1e21_V_per_m2": 1.25, "asymmetry": 0.57}, "Si2": {"Vzz_1e21_V_per_m2": 1.71, "asymmetry": 0.75}}}, "structure": {"cell": {"a": 8.644, "b": 8.71, "c": 9.239}, "sites": [["Sc", "8l", 0, 0.3012, 0.233], ["Sc", "8m", 0.1991, 0, 0.1723], ["Sc", "8n", 0.2868, 0.3182, 0], ["Ni", "4g", 0, 0.1531, 0], ["Ni", "4i", 0, 0, 0.3705], ["Si", "2b", 0, 0.5, 0.5], ["Si", "2d", 0.5, 0, 0.5]], "relaxed_in": "r²SCAN", "starting_structure": "a calculated one from the Alexandria database"}, "ground_state": {"method": "r²SCAN", "program": "our DFT code", "energy_above_hull_meV_per_atom": 39, "magnetic_order": "none"}, "notes_on_the_results": {"notes": ["The gradient at Ni1 and Ni2 is less sure than the known error says. In our repeats of gradients over 0.3 × 10²¹ V/m² that passed our other checks, our DFT code's and VASP's sizes differed by over a quarter at 17 of 48 sites of Ni and 12 of 44 of Ir, against 4% of all others.", "At Ni1, Ni2, Si1 and Si2, a coarser mesh of k-points may change the gradient by up to a quarter, or by 0.04 × 10²¹ V/m² where it is small.", "Where the asymmetry is near 1, Vzz's sign and axis say little."]}, "run_times": {"this_property": ["Our DFT code, r²SCAN single point with electric field gradients, 2 runs (18 atoms): 19 s (256 k-points) and 31 s (576 k-points) on 16 vCPUs (AMD EPYC)."]}}